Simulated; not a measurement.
{"formula": "Sr2NbN3", "space_group": "Cmc2_1", "property": "electric field gradients and quadrupole couplings", "method": {"name": "r²SCAN", "program": "dft", "known_error": "In our tests on 74 crystals, 83 quadrupole couplings of various elements lay typically 10% from the measured ones, and within 25% four times in five, though small ones can be far off."}, "notes": ["The gradients are for atoms at rest. Vzz is the tensor's principal value of largest size. A coupling is the size of eQVzz/h, for the isotope's tabulated quadrupole moment Q (Stone, IAEA, INDC(NDS)-0833, 2021). A site's number counts its element's sites in the structure's order.", "The remaining notes are on the crystal's structure and ground state.", "The gap in r²SCAN is typically 20 to 30% too narrow, by our tests."], "caution": "Some of these results are doubtful; see the notes after them.", "values": {"sites": {"Sr": {"Vzz_1e21_V_per_m2": 1.61, "asymmetry": 0.94, "isotope": "87Sr", "quadrupole_coupling_size_MHz": 11.9, "highest_NQR_line_MHz": 1.83}, "Nb": {"Vzz_1e21_V_per_m2": 8.25, "asymmetry": 0.35, "Vzz_axis": "towards a neighbouring N", "isotope": "93Nb", "quadrupole_coupling_size_MHz": 63.8, "highest_NQR_line_MHz": 10.5}, "N1": {"Vzz_1e21_V_per_m2": 0.91, "asymmetry": 0.22, "isotope": "14N", "quadrupole_coupling_size_MHz": 0.449, "highest_NQR_line_MHz": 0.362}, "N2": {"Vzz_1e21_V_per_m2": -2.09, "asymmetry": 0.69, "isotope": "14N", "quadrupole_coupling_size_MHz": 1.03, "highest_NQR_line_MHz": 0.954}}}, "structure": {"cell": {"a": 11.788, "b": 6.886, "c": 5.557}, "sites": [["Sr", "8b", 0.1611, 0.1704, 0], ["Nb", "4a", 0, 0.3446, 0.5278], ["N", "4a", 0, 0.3911, 0.8766], ["N", "8b", 0.1365, 0.1977, 0.4704]], "relaxed_in": "r²SCAN", "starting_structure": "a guess, made by putting other elements into a known structure and scaling its cell"}, "ground_state": {"method": "r²SCAN", "program": "dft", "energy_above_hull_meV_per_atom": 0, "magnetic_order": "none"}, "notes_on_the_results": {"notes": ["By Löwdin's projections, Nb's d orbitals hold 3.55 electrons, and dxy + dx²−y² − (dxz + dyz)/2 − dz² is +0.10, with z along the axis of Vzz. These counts move charge from anions to cations, so they compare only between sites with like neighbours, and to about 0.03 electron. A positive imbalance makes Vzz more positive, but uneven p orbitals, which aren't counted, often outweigh it.", "Where the asymmetry is near 1, Vzz's sign and axis say little.", "The remaining notes are on the crystal's structure and ground state.", "The crystal's relaxation moved far from the starting structure."]}, "run_times": {"this_property": ["r²SCAN single point with electric field gradients (12 atoms, 160 k-points): 14 s on 4 vCPUs (AMD EPYC).", "r²SCAN single point (12 atoms, 160 k-points): 18 s on 4 vCPUs (AMD EPYC).", "Together these used 2.1 vCPU-minutes."]}}